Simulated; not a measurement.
{"conductor": "NiAl (CsCl type)", "boundary": "Σ9 (221)[1-10] symmetric tilt boundary", "disorientation_deg": 38.9, "guest": "Mo in place of Ni", "series": ["The resistance that guests add to the Σ9 (221)[1-10] symmetric tilt boundary of NiAl (CsCl type)", "The resistance that Mo adds to conductors' grain boundaries"], "method": "Landauer transmission at zero bias between two semi-infinite perfect crystals, from plane-wave PAW DFT in our DFT code, in r²SCAN, PBEsol and LAK (the meta-GGA of Lebeda, Aschebrock and Kümmel), all on one structure. The junction's potential comes from a slab of 103 atoms, with about 15 Å or more of each crystal, k-points that span 38 Å or more, a Gaussian smearing of 0.1 eV and no search for lower electronic states. Each crystal's potential comes from a bulk run of its own. The plane waves fade out smoothly around 480 eV in r²SCAN, 360 eV in PBEsol and 570 eV in LAK. The conductance per area, G, is averaged over the electrons' energies at 300 K, with the atoms at rest, and is summed over 637 inequivalent k-points in r²SCAN, which the program refined. With G₁ and G₂ the perfect crystals' ballistic conductances, the specific resistance is 1/G − (1/G₁ + 1/G₂)/2, a formula that takes the arriving electrons' directions to be randomised. 1 fΩ m² is 10⁻¹⁵ Ω m². Those sizes and methods are of the cell with 4.06 guests per nm². The clean boundary has the same cutoffs, in its own repeat.", "structure_found_by": "The clean boundary is flat, ordered and at 0 K. 5,180 trials on interatomic potentials, ranked by the learned potential PET-MAD, proposed its forms, at the crystal's own composition. r²SCAN relaxed the best in a periodic bicrystal, whose boundaries are about 14 Å apart, and this is the lowest that ended soundly, or the simplest that ties with it. It was then set between two perfect crystals at r²SCAN's lattice, which were held at the offset of that bicrystal's grains, and r²SCAN relaxed the 20 Å between them again, in a slab with about 7 Å or more of each. At 1.35 guests per nm², a learned potential proposed the guest's sites, r²SCAN relaxed 6 of them, and the lowest sound one was taken. Each denser cell starts from that site in a smaller repeat, with no new search, so it needn't be the lowest form at its coverage, and whether it would form wasn't calculated. Every cell was relaxed as a bicrystal with guests at one of its two boundaries, whose grains could part and slide, and then between perfect crystals as the clean one was. The guests are an ordered array, and not a random one. The dilute guest had no moment over 0.1 μB, so no cell has spin.", "tests": "On 15 ordered grain boundaries in 11 conductors, 25 Å of each crystal in the slab changed the resistance by at most 0.5%. Relaxing a region about 10 Å thicker around each of those boundaries changed its resistance by at most 2%. As a second code, SIESTA with TBtrans repeated 200 of our smaller ordered boundaries in PBEsol, on the same structures and by the same formula. Of those, 95 had a guest, and 183 were drawn at random. It gave no result on 2 more. Our DFT code's whole resistance differed from SIESTA's by a median 1.3%, and by at most 20%. In seven null tests, in which the guest was the host's own atom in a shaken supercell, the resistance came within 1.5% of the clean boundary's, and our margin for a real change is twice that. Without the refined run, what the guests add in the main method moved by a median 0.2% of the clean boundary's resistance, and by at most 3%, in 51 cells of 19 cases. A null test at copper's coherent twin was then 3.6% off, so without that run the margin is 7% at a boundary that reflects under a tenth.", "lab_check": "We found no usable measurement of what a known amount of an impurity adds to a boundary's resistance. On elemental metals' clean boundaries this method missed its lab check, as in earlier studies, since real polycrystals resisted up to several times as much.", "doubts": ["Some of these results are doubtful; see the notes after them."], "the_dilute_site": {"about": "In r²SCAN, PBEsol and RPBE, on r²SCAN's structures, scaled to each method's lattice, at a fixed length and at 0 K. A negative energy favours the boundary over the guest's lowest such site in the bulk. That form was also relaxed in a larger cell, of 432 sites, and these energies count from there. In 20 tests, twice the area moved such an energy by about 0.04 eV on average (3 to 6% of the mean size), and by 0.2 eV at most. The lab check above isn't of these energies.", "sort": "in place of Ni", "distance_from_the_boundary's_plane_A": 1.51}, "by_coverage": [{"guests_per_nm2": 1.35, "guests'_spacing_along_their_rows_and_between_those_A": [8.6, 8.6], "doubts": ["Some of these results are doubtful; see the notes after them."], "results": {"r²SCAN": {"specific_resistance_fOhm_m2": 1.25, "conductance_per_fOhm_m2": 0.4561, "perfect_crystal's_ballistic_conductance_per_fOhm_m2": 1.06, "percent_of_channels_reflected": 57.0, "program's_estimate_of_the_k_sum's_error_in_the_conductance_percent": 0.7}, "PBEsol": {"specific_resistance_fOhm_m2": 1.2, "conductance_per_fOhm_m2": 0.4672, "perfect_crystal's_ballistic_conductance_per_fOhm_m2": 1.07, "percent_of_channels_reflected": 56.2, "program's_estimate_of_the_k_sum's_error_in_the_conductance_percent": 0.8}, "LAK": {"specific_resistance_fOhm_m2": 1.3, "conductance_per_fOhm_m2": 0.4451, "perfect_crystal's_ballistic_conductance_per_fOhm_m2": 1.06, "percent_of_channels_reflected": 57.9, "program's_estimate_of_the_k_sum's_error_in_the_conductance_percent": 0.6}}, "clean_boundary's_specific_resistance_fOhm_m2": {"r²SCAN": 1.11, "PBEsol": 1.06, "LAK": 1.18}, "added_resistance_fOhm_m2": {"r²SCAN": 0.14, "PBEsol": 0.14, "LAK": 0.12}, "added_as_percent_of_the_clean": {"r²SCAN": 12, "PBEsol": 13, "LAK": 10}, "agreement": "All 3 methods with a value have it raise the resistance, by 10% to 13%.", "in_r²SCAN": {"guest's_neighbours_within_1.25_times_its_shortest_bonds_A": {"Ni": [2.55, 2.55, 2.9, 2.98, 3.0, 3.0], "Al": [2.56, 2.56, 2.57, 2.62, 2.67, 2.68, 2.7, 2.7]}, "widening_over_the_clean_boundary_A": 0.07, "grains'_slide_from_the_start_A": 0.07, "largest_change_in_a_distance_under_3.5_A_from_the_start_A": 0.02, "guest's_Bader_charge_e": -1.96}, "notes_on_the_results": {"doubts": ["In r²SCAN and PBEsol and LAK this cell or the clean one lacks the second, refined self-consistent run, so their difference is less sure."]}}, {"guests_per_nm2": 4.06, "guests'_spacing_along_their_rows_and_between_those_A": [4.0, 6.1], "doubts": ["Some of these results are doubtful; see the notes after them."], "results": {"r²SCAN": {"specific_resistance_fOhm_m2": 1.4, "conductance_per_fOhm_m2": 0.4267, "perfect_crystal's_ballistic_conductance_per_fOhm_m2": 1.06, "percent_of_channels_reflected": 59.7, "program's_estimate_of_the_k_sum's_error_in_the_conductance_percent": 0.8}, "PBEsol": {"specific_resistance_fOhm_m2": 1.33, "conductance_per_fOhm_m2": 0.4397, "perfect_crystal's_ballistic_conductance_per_fOhm_m2": 1.06, "percent_of_channels_reflected": 58.7, "program's_estimate_of_the_k_sum's_error_in_the_conductance_percent": 0.7}, "LAK": {"specific_resistance_fOhm_m2": 1.44, "conductance_per_fOhm_m2": 0.4192, "perfect_crystal's_ballistic_conductance_per_fOhm_m2": 1.06, "percent_of_channels_reflected": 60.4, "program's_estimate_of_the_k_sum's_error_in_the_conductance_percent": 0.7}}, "clean_boundary's_specific_resistance_fOhm_m2": {"r²SCAN": 1.11, "PBEsol": 1.06, "LAK": 1.18}, "added_resistance_fOhm_m2": {"r²SCAN": 0.28, "PBEsol": 0.27, "LAK": 0.26}, "added_as_percent_of_the_clean": {"r²SCAN": 25, "PBEsol": 26, "LAK": 22}, "agreement": "All 3 methods with a value have it raise the resistance, by 22% to 26%.", "in_r²SCAN": {"guest's_neighbours_within_1.25_times_its_shortest_bonds_A": {"Ni": [2.55, 2.55, 2.95, 3.0, 3.0, 3.01], "Al": [2.59, 2.6, 2.61, 2.61, 2.67, 2.7, 2.7, 2.71]}, "widening_over_the_clean_boundary_A": 0.2, "grains'_slide_from_the_start_A": 0.3, "largest_change_in_a_distance_under_3.5_A_from_the_start_A": 0.18, "guest's_Bader_charge_e": -1.65}, "notes_on_the_results": {"doubts": ["In r²SCAN and PBEsol and LAK this cell or the clean one lacks the second, refined self-consistent run, so their difference is less sure."]}}], "the_boundary": {"about": "In r²SCAN, for the clean boundary in the periodic bicrystal. A bond joins unlike atoms within 3.1 Å. An atom is disturbed if its neighbours lie, as a root mean square, over a tenth of the shortest bond from their places in either grain.", "lattice_constants_A": [2.864, 2.864, 2.864], "energy_J_m2": 1.198, "excess_volume_A3_per_A2": 0.5, "repeat's_area_A2": 24.6, "the_boundary's_plane_is": "no mirror or glide plane", "disturbed_atoms_per_nm2": 61.0, "net_bonds_missing_per_nm2": 24.4, "shortest_distances_A": {"bicrystal": {"Al–Al": 2.65, "Al–Ni": 2.34, "Ni–Ni": 2.4}, "bulk": {"Al–Al": 2.86, "Al–Ni": 2.48, "Ni–Ni": 2.86}}}, "structure_at_4.06_guests_per_nm2": {"guest's_place_among_the_atoms_between_counted_from_0": 23, "repeat_in_the_plane_A": [[4.05, 0.0, 0.0], [2.025, 6.075, 0.0]], "lower_crystal": {"fills_the_heights_below_A": 3.811, "vectors_A": [[4.05, 0.0, 0.0], [-2.025, 6.075, 0.0], [0.0, -2.7, 0.9546]], "atoms_A": [["Ni", 2.024, 4.876, 4.526], ["Al", 2.024, 4.201, 6.913]]}, "atoms_between_A": [["Al", 2.024, 0.15, 4.044], ["Ni", 2.024, 4.878, 4.528], ["Al", 4.049, 3.527, 5.003], ["Ni", 2.024, 2.169, 5.477], ["Al", 4.049, 0.83, 5.969], ["Ni", 4.049, 5.563, 6.425], ["Al", 2.024, 4.202, 6.904], ["Ni", 4.049, 2.86, 7.39], ["Al", 2.024, 1.509, 7.873], ["Ni", 4.049, 0.139, 8.368], ["Al", 4.049, 4.873, 8.791], ["Ni", 2.024, 3.56, 9.301], ["Al", 4.049, 2.136, 9.77], ["Ni", 2.024, 0.754, 10.193], ["Al", 2.024, 5.606, 10.948], ["Ni", 4.049, 4.145, 11.079], ["Al", 2.024, 2.8, 11.611], ["Ni", 4.049, 1.781, 12.308], ["Ni", 2.024, 0.136, 12.542], ["Al", 4.049, 3.867, 13.512], ["Al", 2.024, 5.939, 13.729], ["Al", 2.024, 1.847, 14.218], ["Ni", 2.024, 4.036, 15.212], ["Mo", 4.049, 5.565, 15.481], ["Al", 4.049, 0.918, 16.292], ["Ni", 2.024, 2.15, 16.754], ["Al", 4.049, 3.52, 17.063], ["Ni", 2.024, 4.862, 17.579], ["Al", 2.024, 0.149, 18.112], ["Ni", 4.049, 1.569, 18.612], ["Al", 2.024, 2.891, 19.077], ["Ni", 4.049, 4.235, 19.524], ["Al", 2.024, 5.577, 19.997], ["Ni", 2.024, 0.858, 20.481], ["Al", 4.049, 2.205, 20.986], ["Ni", 2.024, 3.551, 21.462], ["Al", 4.049, 4.903, 21.915], ["Ni", 4.049, 0.164, 22.399], ["Al", 2.024, 1.521, 22.876], ["Ni", 4.049, 2.877, 23.36], ["Al", 2.024, 4.224, 23.837]], "upper_crystal": {"fills_the_heights_above_A": 24.071, "vectors_A": [[-4.05, 0.0, 0.0], [2.025, -6.075, 0.0], [0.0, 2.7, 0.9546]], "atoms_A": [["Ni", 4.049, 1.524, 18.582], ["Al", 4.049, 2.199, 20.969]]}}, "notes_on_the_results": {"doubts": ["Few or none of the search's random starts led straight to this form, so a lower one may well exist."]}, "run_times": ["r²SCAN relaxation between two leads, in our DFT code (70 atoms): 10 s on one H200.", "r²SCAN relaxation of a bicrystal and its third vector, in our DFT code, 2 runs (168 atoms): 56 to 150 s each on 32 vCPUs (AMD EPYC, AMD EPYC 9755).", "r²SCAN relaxation between two leads, in our DFT code, 2 runs (71 to 210 atoms): 57 to 488 s each on 32 vCPUs (AMD EPYC, Intel Xeon).", "r²SCAN transmission in our DFT code (306 atoms): 199 s on one H100.", "PBEsol transmission in our DFT code (306 atoms): 175 s on one H100.", "LAK transmission in our DFT code (306 atoms): 275 s on one H100.", "r²SCAN transmission in our DFT code, 2 runs (102 to 103 atoms): 524 to 1,056 s each on 32 vCPUs (AMD EPYC 9755, Intel Xeon).", "PBEsol transmission in our DFT code, 2 runs (102 to 103 atoms): 582 to 811 s each on 32 vCPUs (Intel Xeon).", "LAK transmission in our DFT code, 2 runs (102 to 103 atoms): 718 to 1,588 s each on 32 vCPUs (Intel Xeon).", "r²SCAN relaxation of a bicrystal and its third vector, in our DFT code, 2 runs (56 atoms): 34 to 198 s each on 16 vCPUs (Intel Xeon, Intel Xeon 6975P-C)."]}